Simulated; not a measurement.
{"material": "amorphous Al₂O₃", "defect": "Br in place of O", "method": "These results are calculated by density functional theory, in the hybrid HSE06 unless a key names another functional. The film is modelled by 6 periodic cells, with no surface, which were chosen from 8 for a low energy and a wide gap. First the learned potential PET-MAD-S 1.6 quenched them from the melt at about 60 K/ps, with springs to keep hot anions from pairing. r²SCAN then aged each by keeping whichever of over 100 local disturbances lowered it, and r²SCAN+rVV10 relaxed it to zero stress. Plain r²SCAN then relaxed its atoms once more. Each site is a random O atom of a cell. The film only relaxes about the defect, and isn't melted or annealed with it, so an impurity that was there during growth may be bonded otherwise. Our plane-wave PAW DFT code relaxed each charge at fixed volume and spin, first in r²SCAN (500 eV) from distorted starts and from the neighbouring charges' structures, and then in HSE06 (450 eV) from the best of those, at the k-point (¼, ¼, ¼), with Γ too for the band edges. Spin–orbit coupling and zero-point motion are left out. Charged cells have Kumagai and Oba's correction, and vertical levels that of Gake et al., both in our own code, with the film's dielectric constants from perturbation theory in r²SCAN, at Γ in one to three of its cells.", "known_error": "In our tests, mostly on vacancies, H and main-group guests in oxides and nitrides, a site's thermodynamic level in HSE06 moved by 0.05 eV in VASP at the same structures (root mean square), by 0.2 in a cell four times as large, and by 0.2 with 60% more starts, which moved a mean of six sites by 0.1. Most hardly moved, and a few by 1 eV or more. Those starts moved HSE06's vertical levels by 0.4 eV, and formation energies in both HSE06 and r²SCAN by 0.2, apart from two sites in Si₃N₄. Where we compared them, HSE06's gaps of such cells lay from about 1.5 eV under measured ones (SiO₂ and AlN) to about 1 over (Nb₂O₅), so whether a level near an edge is in a real film's gap isn't settled.", "check_against_measurements": "In HSE06, eleven vertical levels in amorphous oxides were 0.9 eV from measured absorption, photoemission and detrapping energies (root mean square), which misses our bar of 0.6, though an absorption also has the attraction that these leave out. The error in a change was 1.2 eV, against 2.1 for predicting none. HSE06's thermodynamic levels in two silicate glasses failed against redox potentials in melts: under 80% of pairs were in order, and changes were worse than predicting none. A melt compensates each charge and these cells don't, and the errors follow the defect's charge, by about 1 eV for each unit.", "definitions": "A level is the Fermi level at which two relaxed charges are equal in energy, whatever barrier lies between them. A vertical level keeps the atoms of its first charge, and has no attraction between electron and hole. Each method's edges are its own highest filled and lowest empty levels of the same cell with nothing added. They can be tail states, and they and the film's own traps can lie on the miscoordinated atoms that a fast quench leaves. U is the level at which a charge gains an electron less that at which it loses one. It is given only at sites where every carrier is on or beside the defect, so its mean needn't be the difference of the mean levels. A carrier counts as spread if under about half of it lies in a sphere of 15 atoms' volume. So small a cell can't hold a shallow, hydrogen-like state. A state with no unpaired electron is spin-restricted. Each method has its own state of each charge, which is the lowest that it found, except that one with a spread carrier has to be 0.7 eV lower to count, and one with a carrier trapped elsewhere 0.5 eV. Charges that weren't tried can be lower, as the film itself can trap further carriers. A bond is any contact within 0.45 Å of the covalent radii's sum that no third atom bridges at over 80°. Formation energies have the Fermi level at the method's own valence edge, and exchange atoms with solid Br₂ and O₂ molecules. They leave out what the glass itself gained, where undoing the defect shows a gain. An atom's spin or share is that in its Voronoi cell.", "charges_tried": ["+1", "0", "−1"], "site": "2 of 6", "place_angstrom": [9.32, 0.88, 0.03], "bonds_of_the_O_that_was_there_in_r2scan": "Al at 1.75, Al at 1.79, Al at 1.84 Å", "the_host_cells_atoms_by_number_of_bonds_in_r2scan": {"Al": {"4": 15, "5": 23, "6": 6}, "O": {"3": 53, "4": 13}}, "structure_before_relaxing_made_from_the_r2scan_host": {"lattice_angstrom": [[10.613, 0.201, -0.081], [0.205, 10.437, 0.081], [-0.082, 0.079, 10.507]], "positions_angstrom": {"Al1": [0.09, 1.56, 0.84], "Al2": [10.36, 4.73, 2.03], "Al3": [6.08, 9.12, 5.41], "Al4": [9.08, 7.19, 0.72], "Al5": [10.92, 10.19, 6.19], "Al6": [1.1, 4.56, 4.69], "Al7": [6.62, 8.23, 0.24], "Al8": [9.06, 8.56, 5.36], "Al9": [1.17, 6.33, 0.69], "Al10": [4.14, 3.89, 6.07], "Al11": [7.08, 5.2, 1.77], "Al12": [8.58, 2.74, 2.85], "Al13": [2.58, 0.48, 10.49], "Al14": [9.51, 4.34, 10.03], "Al15": [2.22, 7.5, 3.26], "Al16": [2.23, 0.08, 2.8], "Al17": [2.49, 2.92, 2.47], "Al18": [5.13, 1.25, 6.06], "Al19": [7.21, 7.86, 8.08], "Al20": [0.53, 5.56, 7.91], "Al21": [8.42, 10.6, 7.16], "Al22": [1.73, 3.21, 9.79], "Al23": [7.7, 0.56, 4.2], "Al24": [4.94, 3.39, 0.65], "Al25": [4.23, 6.46, 1.15], "Al26": [4.42, 6.78, 4.52], "Al27": [8.57, 10.39, 1.24], "Al28": [3.4, 0.84, 7.99], "Al29": [3.11, 9.39, 5.75], "Al30": [7.22, 7.48, 3.51], "Al31": [3.38, 5.25, 9.05], "Al32": [4.31, 8.61, 8.99], "Al33": [5.32, 0.55, 1.58], "Al34": [9.28, 2.84, 5.79], "Al35": [1.35, 7.0, 5.89], "Al36": [0.6, 8.96, 0.97], "Al37": [8.89, 1.88, 8.99], "Al38": [0.77, 8.59, 8.83], "Al39": [8.07, 4.79, 7.88], "Al40": [5.87, 0.5, 9.29], "Al41": [1.98, 2.05, 5.36], "Al42": [5.67, 2.74, 3.42], "Al43": [5.21, 6.2, 7.2], "Al44": [8.29, 5.3, 4.63], "O45": [8.32, 8.74, 7.01], "O46": [2.55, 9.13, 3.89], "O47": [5.61, 7.96, 4.1], "O48": [4.9, 7.86, 0.37], "O49": [7.68, 9.16, 4.2], "O50": [2.32, 1.61, 3.64], "O51": [1.3, 4.11, 2.92], "O52": [4.42, 4.56, 7.69], "O53": [2.65, 3.84, 5.13], "O54": [8.09, 3.51, 9.12], "O55": [4.93, 5.49, 5.53], "O56": [3.56, 0.18, 1.6], "O57": [6.92, 5.65, 3.52], "O58": [7.93, 7.68, 9.81], "O59": [6.89, 6.04, 7.9], "O60": [4.64, 10.19, 5.4], "O61": [0.76, 0.08, 1.77], "O62": [8.58, 7.0, 4.72], "O63": [9.1, 1.82, 7.19], "O64": [3.36, 1.94, 6.51], "O65": [9.35, 4.43, 3.54], "O66": [6.83, 9.94, 0.89], "O67": [7.57, 0.63, 8.7], "O68": [8.4, 4.39, 6.17], "O69": [5.33, 2.82, 5.15], "O70": [6.1, 9.01, 8.99], "O71": [10.71, 7.76, 10.08], "O72": [4.14, 6.87, 8.51], "O73": [3.13, 7.54, 5.64], "O74": [3.75, 6.57, 2.88], "O75": [10.49, 2.8, 9.6], "O76": [10.85, 8.54, 5.49], "O77": [1.85, 2.16, 0.93], "O78": [9.48, 8.92, 1.32], "O79": [8.15, 2.31, 4.53], "O80": [1.4, 6.33, 4.22], "O81": [1.78, 4.55, 8.55], "O82": [2.77, 6.14, 10.64], "O83": [0.5, 5.4, 6.19], "O84": [0.35, 2.83, 5.37], "O85": [1.73, 7.82, 1.67], "O86": [5.88, 7.9, 6.69], "O87": [1.59, 0.27, 5.76], "O88": [7.36, 7.29, 1.71], "O89": [10.36, 6.49, 1.81], "O90": [0.6, 4.6, 0.35], "O91": [8.48, 0.91, 2.59], "O92": [5.16, 1.19, 7.84], "O93": [9.6, 5.42, 8.55], "O94": [9.36, 10.47, 5.44], "O95": [4.26, 3.12, 2.33], "O96": [1.21, 7.22, 7.77], "O97": [6.96, 3.41, 2.33], "O98": [9.81, 3.02, 1.61], "O99": [6.74, 0.37, 5.86], "O100": [2.28, 1.61, 9.1], "O101": [5.49, 5.13, 0.93], "O102": [5.94, 1.0, 3.18], "O103": [5.6, 1.76, 0.26], "O104": [8.56, 5.19, 0.74], "O105": [3.3, 9.5, 7.62], "O106": [3.5, 3.78, 10.14], "O107": [4.25, 10.33, 9.73], "O108": [1.6, 9.6, 10.1], "O109": [10.49, 9.99, 7.86], "Br110": [9.32, 0.88, 0.03]}}, "gap_in_hse06_ev": 5.55, "gap_in_r2scan_ev": 4.45, "levels": [{"charges": "+1/0", "above_valence_edge_in_hse06_ev": 5.67, "below_conduction_edge_in_hse06_ev": -0.12, "above_valence_edge_in_r2scan_ev": 4.77, "notes_on_hse06": ["Here it lies above the conduction edge, so charge 0 is at best metastable.", "Here a carrier lies mainly on the film's atoms beyond the defect's first neighbours at charge 0, in a trap that the film has anyway or that the defect made."]}, {"charges": "0/−1", "above_valence_edge_in_hse06_ev": 4.66, "below_conduction_edge_in_hse06_ev": 0.9, "above_valence_edge_in_r2scan_ev": 3.91, "notes_on_hse06": ["Here a carrier lies mainly on the film's atoms beyond the defect's first neighbours at charge 0 and −1, in a trap that the film has anyway or that the defect made."]}, {"charges": "+1/−1", "above_valence_edge_in_hse06_ev": 5.16, "below_conduction_edge_in_hse06_ev": 0.39, "above_valence_edge_in_r2scan_ev": 4.34, "notes_on_hse06": ["Here a carrier lies mainly on the film's atoms beyond the defect's first neighbours at charge −1, in a trap that the film has anyway or that the defect made."]}], "states_in_hse06": [{"charge": "+1", "unpaired_electrons": 0, "lowest_of_the_charges_tried_at_fermi_levels": "below 5.16 eV", "formation_energy_in_r2scan_ev": 3.56, "correction_included_in_hse06_ev": 0.34, "bonds_of_the_added_Br": "Al at 2.38, Al at 2.40, Al at 2.59, Al at 2.67 Å", "unpaired_electrons_tried_in_either_method": [0], "starts": {"HSE06": 1, "r²SCAN": 8}, "largest_force_ev_per_angstrom": 0.043, "relaxed_positions_of_atoms_that_moved_over_0.15_angstrom": {"Al3": [5.98, 9.16, 5.81], "Al13": [2.6, 0.27, 10.44], "Al19": [7.22, 7.93, 8.24], "Al27": [8.4, 9.81, 2.13], "Al32": [4.39, 8.62, 8.66], "Al37": [8.81, 2.09, 8.73], "Al39": [8.11, 4.94, 7.81], "Al43": [5.15, 6.19, 7.35], "O45": [7.99, 8.77, 6.82], "O47": [5.81, 7.98, 4.48], "O49": [7.94, 9.18, 3.8], "O54": [8.05, 3.65, 9.0], "O55": [4.91, 5.58, 5.66], "O59": [6.91, 6.18, 7.83], "O63": [9.24, 1.82, 7.05], "O66": [6.81, 9.73, 1.32], "O67": [7.43, 0.92, 8.43], "O70": [6.25, 9.17, 9.17], "O74": [3.88, 6.68, 2.96], "O78": [9.62, 8.71, 1.63], "O82": [2.8, 5.98, 10.77], "O86": [5.51, 8.1, 7.15], "O105": [3.14, 9.53, 7.54], "O107": [4.22, 10.24, 9.6], "O109": [10.3, 9.83, 7.81], "Br110": [9.18, 0.28, -0.17]}}, {"charge": "0", "unpaired_electrons": 1, "carriers": "some trapped elsewhere in the film", "formation_energy_in_r2scan_ev": 8.33, "bonds_of_the_added_Br": "Al at 2.41, Al at 2.42, Al at 2.57, Al at 2.69 Å", "atoms_with_most_spin": [{"atom": "Al19", "spin": 0.41, "from_the_added_atom_angstrom": 3.9, "bonds": "O at 1.80, O at 1.88, O at 1.92, O at 1.93 Å"}], "other_minima": [{"uncorrected_energy_over_this_in_hse06_ev": 0.17, "unpaired_electrons": 1, "carriers": "some spread over the cell"}], "unpaired_electrons_tried_in_either_method": [1], "starts": {"HSE06": 4, "r²SCAN": 13}, "largest_force_ev_per_angstrom": 0.023, "relaxed_positions_of_atoms_that_moved_over_0.15_angstrom": {"Al3": [6.02, 9.16, 5.8], "Al4": [9.17, 7.08, 0.89], "Al8": [8.99, 8.6, 5.21], "Al13": [2.6, 0.11, 10.4], "Al18": [4.99, 1.31, 6.01], "Al19": [7.67, 7.92, 8.31], "Al21": [8.34, 10.67, 7.02], "Al22": [1.86, 3.18, 9.86], "Al23": [7.58, 0.66, 4.21], "Al25": [4.27, 6.38, 1.28], "Al26": [4.44, 6.9, 4.67], "Al27": [8.41, 9.79, 2.11], "Al29": [3.0, 9.47, 5.66], "Al32": [4.4, 8.6, 8.48], "Al34": [9.28, 2.94, 5.67], "Al37": [8.77, 2.09, 8.72], "Al38": [0.48, 8.47, 8.81], "Al39": [8.12, 4.97, 7.81], "Al43": [5.2, 6.24, 7.36], "O45": [7.78, 8.84, 6.63], "O47": [5.78, 8.01, 4.42], "O48": [5.0, 7.79, 0.7], "O49": [7.91, 9.18, 3.77], "O54": [8.02, 3.66, 9.01], "O55": [4.92, 5.61, 5.67], "O58": [7.97, 7.59, 10.06], "O59": [6.95, 6.25, 7.84], "O61": [0.96, 0.06, 1.58], "O63": [9.17, 1.87, 7.03], "O66": [6.84, 9.71, 1.26], "O67": [7.41, 0.89, 8.44], "O70": [6.29, 9.02, 9.08], "O71": [10.67, 7.64, 10.19], "O72": [4.11, 6.82, 8.7], "O73": [3.0, 7.62, 5.57], "O74": [3.82, 6.61, 3.04], "O75": [10.34, 2.72, 9.62], "O77": [1.84, 2.33, 1.0], "O78": [9.67, 8.71, 1.68], "O82": [2.82, 5.93, 10.82], "O86": [5.28, 8.06, 6.96], "O87": [1.45, 0.34, 5.67], "O88": [7.46, 7.14, 1.83], "O89": [10.45, 6.36, 1.89], "O92": [5.02, 1.11, 7.77], "O99": [6.63, 0.47, 5.76], "O100": [2.23, 1.48, 9.23], "O103": [5.65, 1.6, 0.22], "O105": [3.12, 9.56, 7.49], "O106": [3.64, 3.64, 10.1], "O107": [4.24, 10.12, 9.57], "O108": [1.53, 9.39, 9.98], "O109": [10.24, 9.91, 7.75], "Br110": [9.18, 0.27, -0.16]}}, {"charge": "−1", "unpaired_electrons": 0, "carriers": "some trapped elsewhere in the film", "lowest_of_the_charges_tried_at_fermi_levels": "above 5.16 eV", "formation_energy_in_r2scan_ev": 12.24, "correction_included_in_hse06_ev": 0.13, "bonds_of_the_added_Br": "Al at 2.40, Al at 2.43, Al at 2.51, Al at 2.71 Å", "shortest_new_or_shortened_unbridged_contacts_between_the_films_cations": ["Al19–Al38 at 2.54 Å"], "trapped_pairs": [{"what": "a pair of electrons", "mainly_on": [{"atom": "Al38", "share": 0.3, "from_the_added_atom_angstrom": 3.4, "bonds": "O at 1.82, O at 1.82, O at 1.83, Al at 2.54 Å"}, {"atom": "Al19", "share": 0.28, "from_the_added_atom_angstrom": 3.9, "bonds": "O at 1.83, O at 1.89, O at 2.01, O at 2.03, Al at 2.54 Å"}]}], "unpaired_electrons_tried_in_either_method": [0, 2], "starts": {"HSE06": 1, "r²SCAN": 19}, "largest_force_ev_per_angstrom": 0.037, "relaxed_positions_of_atoms_that_moved_over_0.15_angstrom": {"Al1": [0.27, 1.29, 0.84], "Al2": [10.43, 4.57, 1.95], "Al3": [6.01, 9.13, 5.82], "Al4": [9.1, 7.06, 0.95], "Al7": [6.54, 8.17, 0.37], "Al8": [8.95, 8.6, 5.19], "Al18": [5.0, 1.31, 6.0], "Al19": [7.73, 7.88, 8.34], "Al21": [8.35, 10.65, 7.01], "Al23": [7.56, 0.69, 4.22], "Al25": [4.25, 6.37, 1.3], "Al26": [4.35, 6.88, 4.71], "Al27": [8.34, 9.76, 2.15], "Al30": [7.13, 7.37, 3.61], "Al31": [3.44, 5.21, 9.19], "Al32": [4.39, 8.62, 8.54], "Al34": [9.29, 2.93, 5.65], "Al35": [1.19, 7.01, 5.87], "Al37": [8.79, 2.05, 8.71], "Al38": [-0.39, 8.1, 8.53], "Al39": [8.11, 4.92, 7.82], "Al43": [5.2, 6.24, 7.38], "O45": [7.72, 8.83, 6.58], "O47": [5.72, 7.96, 4.46], "O48": [4.95, 7.78, 0.73], "O49": [7.84, 9.16, 3.79], "O54": [8.01, 3.61, 9.02], "O55": [4.88, 5.6, 5.7], "O57": [6.82, 5.49, 3.62], "O58": [7.87, 7.49, 10.13], "O59": [6.96, 6.22, 7.84], "O61": [0.59, 0.04, 2.19], "O63": [9.16, 1.88, 7.01], "O66": [6.75, 9.67, 1.35], "O67": [7.39, 0.89, 8.4], "O70": [6.27, 9.04, 9.13], "O72": [4.11, 6.83, 8.72], "O73": [2.95, 7.56, 5.68], "O74": [3.78, 6.58, 3.05], "O75": [10.35, 2.64, 9.59], "O76": [10.72, 8.57, 5.43], "O78": [9.58, 8.66, 1.71], "O79": [8.06, 2.44, 4.48], "O82": [2.79, 6.0, 10.81], "O86": [5.26, 8.06, 7.01], "O88": [7.43, 7.07, 1.9], "O89": [10.49, 6.32, 1.8], "O90": [0.65, 4.47, 0.28], "O92": [5.02, 1.1, 7.76], "O94": [9.23, 10.5, 5.34], "O96": [0.95, 7.18, 7.72], "O98": [9.91, 2.82, 1.59], "O99": [6.63, 0.5, 5.76], "O103": [5.6, 1.59, 0.25], "O104": [8.64, 5.04, 0.8], "O105": [3.12, 9.56, 7.54], "O107": [4.2, 10.19, 9.64], "O108": [1.29, 10.28, 10.5], "O109": [10.11, 9.96, 7.7], "Br110": [8.97, 0.27, -0.1]}}]}